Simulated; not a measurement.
{"formula": "Na5LiFe2(CO3)2(PO4)2", "space_group": "Pm", "property": "magnetic ground state among collinear orders", "method": {"name": "r²SCAN+U (U = 2.5 eV on Fe)", "program": "dft", "known_error": "On oxides and halides with a U in our tests, it told rightly whether a magnet has a net moment or is an antiferromagnet in 158 of 184, missed measured ordered moments by 0.3 μB on average, and gave an order to 10 of 11 that really have none. Its competing phases and elements may have used any of our builds. Put on one zero, their energies agreed within 0.13 meV per atom in nine of ten, but about one magnetic run in fifty ended in another state."}, "notes": ["The moments are spins alone, and a site's is that within a sphere whose radius is about 0.4 of its atom's shortest bond.", "A label such as Fe1 counts that element's sites, in the structure's order.", "In our tests on oxides, the gap in r²SCAN with a U missed measured ones by 0.5 eV on average, and was about as often too wide as too narrow."], "caution": "Some of these results are doubtful; see the notes after them.", "values": {"magnetic_order": "antiferromagnetic", "kind_of_order_is_decided_in_this_method": true, "net_moment_μB_per_formula_unit": 0.0, "site_moments_μB": {"Fe1": [3.42, -3.42], "Fe2": [3.41, -3.41]}, "list_of_orders": [{"order": "the ground state's order (spins opposed in half of the Fe1–Fe2 pairs at 4.80 Å, half at 4.99 Å, all of the Fe1–Fe1 pairs at 5.02 Å and half of the Fe1–Fe2 pairs at 7.49 Å)", "energy_meV_per_magnetic_atom": -2.7}, {"order": "spins opposed in half of the Fe1–Fe2 pairs at 4.80 Å, half at 4.99 Å, none of the Fe1–Fe1 pairs at 5.02 Å and half of the Fe1–Fe2 pairs at 7.49 Å", "energy_meV_per_magnetic_atom": -1.7}, {"order": "spins opposed in all of the Fe1–Fe2 pairs at 4.80 Å, none at 4.99 Å, all of the Fe1–Fe1 pairs at 5.02 Å and none of the Fe1–Fe2 pairs at 7.49 Å", "energy_meV_per_magnetic_atom": -1.0}, {"order": "parallel spins", "energy_meV_per_magnetic_atom": 0}]}, "structure": {"cell": {"a": 5.025, "b": 6.747, "c": 8.83, "beta": 91.16}, "sites": [["Na", "1a", 0, 0, 0], ["Na", "2c", 0.0197, 0.2522, 0.6585], ["Na", "2c", 0.5145, 0.2499, 0.1745], ["Li", "1b", 0.5324, 0.5, 0.8064], ["Fe", "1a", 0.5381, 0, 0.5606], ["Fe", "1b", 0.9928, 0.5, 0.2776], ["C", "1a", 0.4983, 0, 0.8546], ["C", "1b", 0.0432, 0.5, 0.9649], ["P", "1a", 0.059, 0, 0.3288], ["P", "1b", 0.4758, 0.5, 0.5092], ["O", "1a", 0.2878, 0, 0.7689], ["O", "1a", 0.3678, 0, 0.3516], ["O", "1a", 0.4812, 0, -0.001], ["O", "1a", 0.7264, 0, 0.7905], ["O", "1a", 0.9355, 0, 0.4859], ["O", "1b", 0.1429, 0.5, 0.8324], ["O", "1b", 0.1692, 0.5, 0.4858], ["O", "1b", 0.2039, 0.5, 0.082], ["O", "1b", 0.6026, 0.5, 0.3518], ["O", "1b", 0.7901, 0.5, 0.9841], ["O", "2c", 0.5575, 0.319, 0.6062], ["O", "2c", 0.9778, 0.1833, 0.2342]], "relaxed_in": "r²SCAN+U (U = 2.5 eV on Fe)", "starting_structure": "a calculated one from the Materials Project"}, "ground_state": {"method": "r²SCAN+U", "program": "dft", "energy_above_hull_meV_per_atom": 11}, "notes_on_the_results": {"notes": ["By their coarse meshes of k-points, the list's energies can be several meV off.", "Spins are opposed in half of the Fe1–Fe2 pairs at 4.80 Å and in half at 4.99 Å. The spins form alternating (110) layers, 4.0 Å apart.", "This is the lowest state found from 11 collinear starts. The list's distances and energies, per Fe, are from rougher runs with fewer k-points, on the structure relaxed from parallel spins. With the full k-points, and relaxed only where that promised a gain, this state lies 2.7 meV per Fe below parallel spins. Relaxing this order promised next to no gain, so its structure is the one to which the parallel start relaxed. The list leaves out further states, from −1.0 up.", "The electrons with a U may settle in several states, and this is the lowest that a search found in this cell."]}}